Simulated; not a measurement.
{"formula": "NpB4", "space_group": "P4/mbm", "property": "altermagnetism and spin splitting", "method": {"name": "r²SCAN", "program": "dft", "known_error": "Its classing of a given order agreed with a second analysis for all 137 antiferromagnets in our tests, so it is as sure as the calculated order and structure."}, "notes": ["These values belong to the calculated collinear order, which may well not be the real one, and another order would have others.", "The values leave out spin–orbit coupling.", "The remaining notes are on the crystal's structure and ground state.", "A partly filled 5f shell has several states in r²SCAN, and a calculation can end in one that is up to 0.1 eV per atom above the lowest, with another gap and another ranking of the magnetic orders. In our tests, r²SCAN's volumes for metals with moments on uranium, plutonium or americium ran from 6% too small to 15% too large.", "The moments on neptunium are the spins alone, without the orbital moment, which opposes the spin and is usually as large or larger. The real moments on neptunium, and their order, may be quite different, and in many such metals they vanish.", "DFT can miss strong correlation in the 5f bands of neptunium, so the real states at the Fermi level may be quite different.", "r²SCAN can give a metal moments that are too large, or that the real one lacks, and can choose the wrong order."], "values": {"is_altermagnet": false, "largest_spin_moment_within_a_sphere_μB": 3.31, "best_other_order_less_best_altermagnet_meV_per_magnetic_atom": -148}, "structure": {"cell": {"a": 7.129, "c": 4.056}, "sites": [["Np", "4g", 0.1831, 0.6831, 0], ["B", "4e", 0, 0, 0.2021], ["B", "4h", 0.4127, 0.9127, 0.5], ["B", "8j", 0.0397, 0.1759, 0.5]], "relaxed_in": "r²SCAN", "starting_structure": "a calculated one from the Materials Project"}, "ground_state": {"method": "r²SCAN", "program": "dft", "energy_above_hull_meV_per_atom": 0, "magnetic_order": "antiferromagnetic"}, "notes_on_the_results": {"notes": ["In the calculated order, spins are parallel out to 3.69 Å, and opposed in all of the Np–Np pairs at 4.06 Å and in none at 5.22 Å. The real crystal's pattern can be another.", "It isn't an altermagnet, since a translation takes one spin's atoms to the other's, which makes the two spins' bands the same at every k-point. Of the orders that were searched, the best altermagnet lies 148 meV per Np higher. That compares the best order of each sort on the structure and k-points of the search's rougher runs, and so leaves out what each gains by relaxing."]}}